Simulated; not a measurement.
{"formula": "C32H26O6", "space_group": "P-1", "property": "electric field gradients and quadrupole couplings", "method": {"name": "r²SCAN+rVV10", "program": "dft", "known_error": "In our tests on 74 crystals, 83 quadrupole couplings of various elements lay typically 10% from the measured ones, and within 25% four times in five, though small ones can be far off."}, "notes": ["The gradients are for atoms at rest. Vzz is the tensor's principal value of largest size. A coupling is the size of eQVzz/h, for the isotope's tabulated quadrupole moment Q (Stone, IAEA, INDC(NDS)-0833, 2021). A site's number counts its element's sites in the structure's order.", "Our tests had no ²H. Where water or a CH₃, NH₃ or NH₄ group turns, a measured coupling is an average, and can be far smaller.", "The remaining notes are on the crystal's structure and ground state.", "In a crystal of molecules, the gap in r²SCAN+rVV10 was typically 35 to 45% narrower than by G₀W₀ in our tests."], "caution": "Some of these results are doubtful; see the notes after them.", "structure": {"cell": {"a": 7.352, "b": 8.17, "c": 10.553, "alpha": 68.69, "beta": 74.6, "gamma": 87.7}, "sites": [["C", "2i", 0.0226, 0.3403, 0.3739], ["C", "2i", 0.0375, 0.2928, 0.5103], ["C", "2i", 0.1192, 0.2523, 0.2873], ["C", "2i", 0.156, 0.1606, 0.5595], ["C", "2i", 0.1661, 0.1066, 0.7068], ["C", "2i", 0.1841, 0.8432, 0.914], ["C", "2i", 0.2325, 0.1166, 0.338], ["C", "2i", 0.2286, 0.6705, 0.9711], ["C", "2i", 0.2365, 0.9307, 0.7674], ["C", "2i", 0.2574, 0.0739, 0.4735], ["C", "2i", 0.3111, 0.0592, 0.1248], ["C", "2i", 0.3265, 0.5841, 0.8838], ["C", "2i", 0.3376, 0.8479, 0.6779], ["C", "2i", 0.3817, 0.6722, 0.7375], ["C", "2i", 0.399, 0.9466, 0.5218], ["C", "2i", 0.475, 0.5797, 0.2994], ["H", "2i", 0.0418, 0.6458, 0.4188], ["H", "2i", 0.0661, 0.5548, 0.6665], ["H", "2i", 0.1006, 0.2873, 0.1824], ["H", "2i", 0.1028, 0.9079, 0.9816], ["H", "2i", 0.1656, 0.0694, 0.1175], ["H", "2i", 0.1836, 0.6006, 0.0844], ["H", "2i", 0.394, 0.1824, 0.0552], ["H", "2i", 0.3574, 0.448, 0.9299], ["H", "2i", 0.3715, 0.9516, 0.0936], ["H", "2i", 0.3769, 0.5886, 0.2355], ["H", "2i", 0.4043, 0.612, 0.3911], ["H", "2i", 0.4225, 0.8549, 0.4664], ["H", "2i", 0.4005, 0.3302, 0.7628], ["O", "2i", 0.1051, 0.1963, 0.779], ["O", "2i", 0.322, 0.0163, 0.2654], ["O", "2i", 0.4726, 0.5969, 0.6452]], "relaxed_in": "r²SCAN+rVV10", "starting_structure": "a measured one from the Crystallography Open Database"}, "values": {"sites": {"C1": {"Vzz_1e21_V_per_m2": 2.98, "asymmetry": 0.16}, "C2": {"Vzz_1e21_V_per_m2": 2.81, "asymmetry": 0.13}, "C3": {"Vzz_1e21_V_per_m2": 2.23, "asymmetry": 0.22}, "C4": {"Vzz_1e21_V_per_m2": 2.32, "asymmetry": 0.34}, "C5": {"Vzz_1e21_V_per_m2": 4.62, "asymmetry": 0.2}, "C6": {"Vzz_1e21_V_per_m2": 2.86, "asymmetry": 0.14}, "C7": {"Vzz_1e21_V_per_m2": -3.33, "asymmetry": 0.21}, "C8": {"Vzz_1e21_V_per_m2": 3.01, "asymmetry": 0.17}, "C9": {"Vzz_1e21_V_per_m2": 2.37, "asymmetry": 0.31}, "C10": {"Vzz_1e21_V_per_m2": 2.14, "asymmetry": 0.41}, "C11": {"Vzz_1e21_V_per_m2": 4.39, "asymmetry": 0.09}, "C12": {"Vzz_1e21_V_per_m2": 2.23, "asymmetry": 0.25}, "C13": {"Vzz_1e21_V_per_m2": 2.11, "asymmetry": 0.39}, "C14": {"Vzz_1e21_V_per_m2": -3.3, "asymmetry": 0.15}, "C15": {"Vzz_1e21_V_per_m2": 1.55, "asymmetry": 0.93}, "C16": {"Vzz_1e21_V_per_m2": 4.62, "asymmetry": 0.08}, "H1": {"Vzz_1e21_V_per_m2": 2.91, "asymmetry": 0.05, "isotope": "2H", "quadrupole_coupling_size_MHz": 0.201, "highest_NQR_line_MHz": 0.153}, "H2": {"Vzz_1e21_V_per_m2": 2.81, "asymmetry": 0.06, "isotope": "2H", "quadrupole_coupling_size_MHz": 0.194, "highest_NQR_line_MHz": 0.149}, "H3": {"Vzz_1e21_V_per_m2": 2.89, "asymmetry": 0.08, "isotope": "2H", "quadrupole_coupling_size_MHz": 0.199, "highest_NQR_line_MHz": 0.154}, "H4": {"Vzz_1e21_V_per_m2": 2.89, "asymmetry": 0.05, "isotope": "2H", "quadrupole_coupling_size_MHz": 0.2, "highest_NQR_line_MHz": 0.152}, "H5": {"Vzz_1e21_V_per_m2": 2.7, "asymmetry": 0.08, "isotope": "2H", "quadrupole_coupling_size_MHz": 0.187, "highest_NQR_line_MHz": 0.144}, "H6": {"Vzz_1e21_V_per_m2": 2.88, "asymmetry": 0.05, "isotope": "2H", "quadrupole_coupling_size_MHz": 0.199, "highest_NQR_line_MHz": 0.152}, "H7": {"Vzz_1e21_V_per_m2": 2.71, "asymmetry": 0.07, "isotope": "2H", "quadrupole_coupling_size_MHz": 0.187, "highest_NQR_line_MHz": 0.144}, "H8": {"Vzz_1e21_V_per_m2": 2.95, "asymmetry": 0.08, "isotope": "2H", "quadrupole_coupling_size_MHz": 0.204, "highest_NQR_line_MHz": 0.157}, "H9": {"Vzz_1e21_V_per_m2": 2.81, "asymmetry": 0.09, "isotope": "2H", "quadrupole_coupling_size_MHz": 0.194, "highest_NQR_line_MHz": 0.15}, "H10": {"Vzz_1e21_V_per_m2": 2.7, "asymmetry": 0.08, "isotope": "2H", "quadrupole_coupling_size_MHz": 0.186, "highest_NQR_line_MHz": 0.144}, "H11": {"Vzz_1e21_V_per_m2": 2.76, "asymmetry": 0.09, "isotope": "2H", "quadrupole_coupling_size_MHz": 0.191, "highest_NQR_line_MHz": 0.147}, "H12": {"Vzz_1e21_V_per_m2": 2.71, "asymmetry": 0.01, "isotope": "2H", "quadrupole_coupling_size_MHz": 0.188, "highest_NQR_line_MHz": 0.141}, "H13": {"Vzz_1e21_V_per_m2": 2.62, "asymmetry": 0.08, "isotope": "2H", "quadrupole_coupling_size_MHz": 0.181, "highest_NQR_line_MHz": 0.139}, "O1": {"Vzz_1e21_V_per_m2": -17.4, "asymmetry": 0.16, "Vzz_axis": "at 90° to its shortest bond (to C)", "isotope": "17O", "quadrupole_coupling_size_MHz": 10.8, "highest_NQR_line_MHz": 3.22}, "O2": {"Vzz_1e21_V_per_m2": 17.7, "asymmetry": 0.69, "Vzz_axis": "at 31° to its shortest bond (to C)", "isotope": "17O", "quadrupole_coupling_size_MHz": 11.0, "highest_NQR_line_MHz": 3.05}, "O3": {"Vzz_1e21_V_per_m2": 17.6, "asymmetry": 0.66, "Vzz_axis": "at 31° to its shortest bond (to C)", "isotope": "17O", "quadrupole_coupling_size_MHz": 10.9, "highest_NQR_line_MHz": 3.04}}}, "ground_state": {"method": "r²SCAN+rVV10", "program": "dft", "energy_above_hull_meV_per_atom": 215, "magnetic_order": "none"}, "notes_on_the_results": {"notes": ["By Löwdin's projections, O1's p orbital along the axis of Vzz holds 1.86 electrons, and the two across it 1.45 each on average; O2's p orbital along the axis of Vzz holds 1.25 electrons, and the two across it 1.73 each on average; O3's p orbital along the axis of Vzz holds 1.25 electrons, and the two across it 1.73 each on average. These counts move charge from anions to cations, so they compare only between sites with like neighbours, and to about 0.03 electron. In our tests such counts followed large changes of a gradient, but not always those of about 10%.", "Where the asymmetry is near 1, Vzz's sign and axis say little.", "The remaining notes are on the crystal's structure and ground state.", "Its volume ends 6% smaller than in the measured structure from which it began. The calculation leaves out thermal and zero-point expansion."]}, "run_times": {"this_property": ["r²SCAN+rVV10 single point with electric field gradients (64 atoms, 72 k-points): 36 s on 16 vCPUs (Intel Xeon).", "r²SCAN+rVV10 single point (64 atoms, 72 k-points): 52 s on 16 vCPUs (Intel Xeon).", "Together these used 23 vCPU-minutes."]}}